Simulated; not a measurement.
{"formula": "TaNb2Te4Se2", "space_group": "P3m1", "property": "band gap", "method": {"name": "HSE06, without phonons or spin–orbit coupling", "program": "dft", "known_error": "In our tests HSE06 left no gap in two magnets that are measured to have one of about 1 eV or more."}, "notes": ["The calculation keeps the crystal's symmetry, so it could miss a gap that needs orbitals or charges to order, or atoms to pair.", "Spin–orbit coupling, which is left out, can open a gap in a partly filled 4d or 5d shell.", "An atomic sphere holds only a third to three quarters of a 4d or 5d ion's spin.", "The remaining notes are on the crystal's structure and ground state.", "r²SCAN+rVV10 can give a metal moments that are too large, or that the real one lacks, and can choose the wrong order."], "caution": "The crystal's structure or ground state is in some doubt; see the notes after the results.", "structure": {"cell": {"a": 3.603, "c": 21.283}, "sites": [["Ta", "1a", 0, 0, 0], ["Nb", "1a", 0, 0, 0.3474], ["Nb", "1b", "1/3", "2/3", 0.6815], ["Te", "1a", 0, 0, 0.5941], ["Te", "1a", 0, 0, 0.769], ["Te", "1b", "1/3", "2/3", 0.2598], ["Te", "1b", "1/3", "2/3", 0.4347], ["Se", "1b", "1/3", "2/3", 0.0762], ["Se", "1b", "1/3", "2/3", 0.9237]], "relaxed_in": "r²SCAN+rVV10", "starting_structure": "a calculated one from the Alexandria database"}, "values": {"band_gap_eV": 0.0, "sizes_of_the_largest_moments_within_atomic_spheres_μB": {"Nb": 0.66, "Ta": 0.44}}, "ground_state": {"method": "r²SCAN+rVV10", "program": "dft", "energy_above_hull_meV_per_atom": 40, "band_gap_eV": 0.0, "band_gap_with_spin_orbit_eV": 0.0, "magnetic_order": "antiferromagnetic", "kind_of_order_is_decided_in_this_method": false}, "notes_on_the_results": {"notes": ["The remaining notes are on the crystal's structure and ground state.", "The magnetic order is undecided, since the lowest states are too close to rank with confidence."]}, "run_times": {"this_property": ["HSE06 single point with band energies, 2 runs (18 atoms, 64 k-points, bands at 6 k-points, spin-polarised): 3.2 to 3.3 min each on 32 vCPUs (AMD EPYC).", "PBEsol+U single point, 4 runs (18 atoms, 16 k-points, spin-polarised): 13 to 30 s each on 4 vCPUs, summing to 85 s.", "PBEsol+U search for the lowest filling of the orbitals (18 atoms, 16 k-points, spin-polarised, light settings): 3.9 min on 4 vCPUs (Intel Xeon).", "Together these used 3.8 vCPU-hours."]}}